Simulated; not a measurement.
{"formula": "Ti3V", "space_group": "Fm-3m", "property": "optical response and colour of a metal", "method": {"name": "r²SCAN", "program": "dft", "known_error": "In our tests on 21 metals, its reflectance near 633 nm missed the measured one by 4 percentage points in the median, but by 19 to 28 in copper, TiN and AuAl₂, and in an earlier test by 38 in VN."}, "notes": ["The spectrum is that of independent particles, without local fields or spin–orbit coupling. The free electrons' damping isn't calculated, but taken as 0.1 eV. The transitions between bands are smeared by 0.1 eV, and their lifetimes, which would smooth peaks and dips, are left out.", "A reflectance is a flat surface's at normal incidence, and the colour is that of its mirror reflection in daylight. They and ε are means over polarisations. The film is free-standing and has that mean ε, and the sunlight is AM1.5G. The sphere is far smaller than the wavelength, and a value for a range is a mean over photon energy. The dip is the lowest clear local minimum from 390 to 750 nm, and its place is only rough.", "These are the figures of the magnetic order that is given, and can change much with that order. The plasma energy and colour can be far off if the moments are false.", "The lowest plasmon is taken as the first energy at which ε₁ rises through zero with an ε₂ under 2, or under 5 if that zero is sharp. The strongest peak of energy loss can lie far higher. Over 8 eV ε₁ often grazes zero, so the plasmon can be many eV wide, and another zero could have counted. Its energy hasn't been tested against measurement.", "The remaining notes are on the crystal's structure and ground state.", "r²SCAN can give a metal moments that are too large, or that the real one lacks, and can choose the wrong order."], "structure": {"cell": {"a": 6.462}, "sites": [["Ti", "4a", 0, 0, 0], ["Ti", "8c", 0.25, 0.25, 0.25], ["V", "4b", 0.5, 0.5, 0.5]], "relaxed_in": "r²SCAN", "starting_structure": "a calculated one from the Alexandria database"}, "values": {"unscreened_plasma_energy_of_free_electrons_eV": 3.96, "lowest_plasmon_eV": 9.06, "interband_onset_eV": null, "reflectance_percent": {"450 nm": 49, "550 nm": 42, "633 nm": 41, "650 nm": 44}, "permittivity_at_633_nm": {"ε1": 2.5, "ε2": 11}, "dip_in_reflectance": {"wavelength_nm": 610, "reflectance_percent": 39}, "interband_ε2": {"0.5 eV": 32, "0.75 eV": 30, "1 eV": 40, "1.25 eV": 25, "1.5 eV": 23, "2 eV": 11, "3 eV": 18, "5 eV": 6.6}, "colour_CIELAB": {"L*": 71, "a*": 0, "b*": -8, "C*": 8}, "sunlight_absorbed_by_an_opaque_piece_percent": 46, "daylight_through_a_10_nm_film_percent": 31, "absorption_of_a_small_sphere_in_water_um2_per_um3": {"400 to 700 nm": 13, "700 to 1350 nm": 6.0}, "mean_interband_ε2_from_800_to_2500_nm": 31}, "ground_state": {"method": "r²SCAN", "program": "dft", "energy_above_hull_meV_per_atom": 0, "magnetic_order": "ferrimagnetic"}, "notes_on_the_results": {"notes": ["The mean ε₁ first rises through zero at 0.70 eV, but with an ε₂ of 32 that is too damped to count as a plasmon. The lowest zero that is sharp, or has little loss, is the plasmon at 9.06 eV.", "Up to 8 eV, the mean ε₂ of the transitions between bands has local peaks of 42 at 1.0 eV, 21 at 3.9 eV and 4.4 at 7.3 eV. It is already over 1 at 0.3 eV, the lowest energy that is looked at, so no onset is given. A clear window, in which it stays under 1 just above the plasmon, is looked for only where the plasmon lies under 5 eV.", "Between 0.5 and 5 eV, a small sphere of it in water absorbs with its most prominent peak at 1.89 eV, where its cross-section for each volume is 15 μm² per μm³ and ε is 0.41 + 12i. By 5 eV that cross-section has risen further, to 62. The sphere's plasmon needs ε₁ near −3.5 and a small ε₂."]}, "run_times": {"this_property": ["r²SCAN single point with independent-particle optics (4 atoms, 15×15×15 k-mesh, 66 bands, k·p interpolation between the k-points, spin-polarised): 70 s on 4 vCPUs (Intel Xeon)."]}}